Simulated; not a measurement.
{"film": "porous organosilicate glass (SiCOH) with two methyl groups to three Si", "guest": "Rb", "method": "Plane-wave PAW DFT in our DFT code, at Γ, in fixed periodic cells with one added atom of the guest. Many starts were proposed by a learned potential, and r²SCAN found every structure here, with a cutoff of 330 eV, coarse grids and a held total spin. Energies are single points at those structures, with a free spin and the program's search for lower electronic states, in r²SCAN, r²SCAN+rVV10 and PBEsol at 570 eV, and in HSE06 and DD-PBE0 at 510 eV. (The cutoffs are smooth, and the program's warnings quote their upper ends, 10% higher.) Another method may prefer another site, spin or path than r²SCAN's. DD-PBE0 is PBE0 with 1/ε∞ of exact exchange, here 0.54. A full shell with a wide gap was tested for a magnetic state only in r²SCAN. There is no spin–orbit coupling, and no thermal or zero-point term. A cell's highest filled and lowest empty Kohn–Sham levels are given where they lie at the guest, shifted for its images, which can put them outside the gap.", "cells": "The film is modelled by 5 periodic cells, with no surface, which were chosen from 12 for a low energy and a wide gap. Each was built from chosen groups, with no dangling bond, by Wooten, Winer and Weaire's bond switching on our own rough springs, at a chosen 1.12 g/cm³ and around a pore about 1 nm wide, so its chemistry is assumed, and a deposited film has more defects. The learned potential PET-MAD-S 1.6 then relaxed each, with or without a brief anneal, and kept whichever of 50 or more local disturbances lowered it, and r²SCAN+rVV10 relaxed it to zero stress. This record uses 3 of them.", "check_against_measurements": "We found no measured energy of solution or charge level to check these against. Ten ions' bonds in silica, two silicate glasses and As₂Se₃ were a mean of 3.7% from those in X-ray absorption, and mostly too long, which missed our mark of 3%. The measured ions have compensating charges nearby, which these lack, and six are in a glass of another composition.", "known_errors": "Cells scatter by a median 0.14 eV, and in 10 trials another seed's first search moved the stablest energy by a mean of 0.15 eV (each about 6% of a typical one), and at worst by 0.65 eV. In cells four times as large, 9 energies at charge +1 moved by a mean of 0.02 eV (about 1%), 16 at +2 by 0.10 eV (2%), and 10 at higher charges by 0.25 eV (5%), and at worst by 0.53 eV. About a tenth of charged sites have a potential that is centred away from the guest, and can be further off. VASP's r²SCAN, at the same structures, differed from 21 energies of solution by a mean of 0.04 eV (1.5%). A search twice as hard found a site over 0.1 eV lower for 16 of 81 charges, and ended that much higher for 3. Real films have rarer and deeper sites, and other defects, than a few small cells do, and their density may differ.", "film_alone": {"atoms_in_a_cell": {"Si": 27, "C": 18, "O": 45, "H": 54}, "density_g_per_cm3": 1.29, "r²SCAN_permittivity_at_Γ_as_a_median_of_three_cells": {"static": 2.59, "optical": 1.85}, "gap_at_Γ_eV": {"r²SCAN": 6.39, "r²SCAN+rVV10": 6.26, "PBEsol": 5.65, "HSE06": 7.02, "DD-PBE0": 10.24}}, "definitions": "An energy of solution is that of moving one atom from its own crystal (bcc Rb, relaxed in each semilocal method on a dense mesh), or from the vacuum, to the lowest site found in a cell. Any electrons go to or from the middle of that method's gap. A real contact sets another Fermi level, and each eV higher adds the charge × 1 eV, so a negative energy needn't mean that the metal dissolves. A charge is the whole cell's, and needn't be the guest's oxidation state. Its images are corrected by Kumagai and Oba's scheme. Charges from 0 to +1 were tried. A learned potential relaxed over 100 starts in a cell, in its voids and its bonds, and at each charge r²SCAN relaxed the lowest few and some others. The guest replaces no atom, so a slow reaction with the film could end lower. A charge has values only if r²SCAN leaves no loose electron, hole or spin in the film in at least half of the cells, though the film's own bonds may take up or give a pair of electrons. A level under 0 or over the gap lies in a band. Two of the film's atoms count as bonded up to 0.33 Å over their covalent radii's sum, unless both are Si, Ge, B or P and they share two or more N, O or C neighbours. A bond is listed as broken or made only if their distance also changes by over 0.5 Å, and a metal's contacts with metals, Si or Ge aren't listed.", "stablest_charge_at_mid-gap": {"r²SCAN": "+1", "r²SCAN+rVV10": "+1", "PBEsol": "+1", "HSE06": "+1", "DD-PBE0": "+1"}, "its_mean_energy_of_solution_eV": {"from_its_crystal": {"r²SCAN": -1.8, "r²SCAN+rVV10": -1.99, "PBEsol": -1.63}, "from_the_free_atom": {"r²SCAN": -2.55, "r²SCAN+rVV10": -2.82, "PBEsol": -2.47, "HSE06": -2.71, "DD-PBE0": -3.29}}, "references'_moments_μB": {"the_free_atom": 1.0}, "mean_charge_levels_over_the_valence_edge_eV": {"r²SCAN": {"+1/0": 5.35}, "r²SCAN+rVV10": {"+1/0": 5.26}, "PBEsol": {"+1/0": 4.87}, "HSE06": {"+1/0": 6.04}, "DD-PBE0": {"+1/0": 8.37}}, "methods_agree_on": {"the_stablest_charge": true, "the_sign_from_its_crystal": true, "the_sign_from_the_free_atom": true}, "by_charge": {"0": {"mean_from_its_crystal_eV": {"r²SCAN": 0.35, "r²SCAN+rVV10": 0.15, "PBEsol": 0.41}, "mean_from_the_free_atom_eV": {"r²SCAN": -0.39, "r²SCAN+rVV10": -0.68, "PBEsol": -0.42, "HSE06": -0.18, "DD-PBE0": -0.04}, "r²SCAN_lowest_sites": {"cell 1": {"from_its_crystal_eV": 0.33, "film's_bonds_changed": "none", "neighbours_Å": "O 2.98, O 3.05, H 3.10, O 3.27, O 3.40", "guest's_Bader_charge_e": 0.63, "cell's_moment_μB": 1.0, "guest's_Hirshfeld_moment_μB": 0.23, "atoms_within_3.6_Å_of_the_guest_xyz": "O 1.84 -0.83 -2.19; O 1.69 2.48 0.56; H -1.67 -0.03 2.60; O 1.32 -1.35 2.67; H -1.09 -1.67 -2.75; O -0.88 -2.54 2.08; H -0.41 -2.95 -1.72; O 3.07 1.16 -1.14; O -0.35 2.82 2.12"}, "cell 2": {"from_its_crystal_eV": 0.32, "film's_bonds_changed": "none", "neighbours_Å": "O 2.98, O 3.26, O 3.28", "guest's_Bader_charge_e": 0.39, "cell's_moment_μB": 1.0, "guest's_Hirshfeld_moment_μB": 0.46, "atoms_within_3.6_Å_of_the_guest_xyz": "O -0.84 1.12 -2.63; O 0.99 -0.63 -3.04; O 0.90 -2.74 -1.56; H -2.17 -2.19 -1.56"}, "cell 3": {"from_its_crystal_eV": 0.4, "film's_bonds_changed": "none", "neighbours_Å": "O 2.97, O 3.21, O 3.36", "guest's_Bader_charge_e": 0.3, "cell's_moment_μB": 1.0, "guest's_Hirshfeld_moment_μB": 0.58, "atoms_within_3.6_Å_of_the_guest_xyz": "O -1.49 -2.46 -0.77; O -1.90 -0.61 -2.52; O -0.61 -2.89 1.61"}}}, "+1": {"mean_from_its_crystal_eV": {"r²SCAN": -1.8, "r²SCAN+rVV10": -1.99, "PBEsol": -1.63}, "mean_from_the_free_atom_eV": {"r²SCAN": -2.55, "r²SCAN+rVV10": -2.82, "PBEsol": -2.47, "HSE06": -2.71, "DD-PBE0": -3.29}, "r²SCAN_lowest_sites": {"cell 1": {"from_its_crystal_eV": -2.03, "charge_correction_in_that_eV": 0.56, "film's_bonds_changed": "none", "neighbours_Å": "O 2.93, O 2.98, O 3.01, O 3.26, O 3.39, O 3.44, O 3.45", "guest's_Bader_charge_e": 0.93, "cell's_moment_μB": 0, "atoms_within_3.6_Å_of_the_guest_xyz": "O 1.55 -0.63 -2.41; O 1.39 2.63 0.25; O 1.08 -1.32 2.48; H -2.11 0.12 2.33; O -1.19 -2.37 1.90; H -0.65 -2.75 -1.83; O 0.77 1.19 3.08; O -0.69 2.88 1.76; O 2.85 1.34 -1.39; H -1.40 -1.47 -2.81"}, "cell 2": {"from_its_crystal_eV": -1.76, "charge_correction_in_that_eV": 0.59, "film's_bonds_changed": "none", "neighbours_Å": "O 2.97, O 2.98, O 3.02, O 3.16", "guest's_Bader_charge_e": 0.94, "cell's_moment_μB": 0, "atoms_within_3.6_Å_of_the_guest_xyz": "O -0.48 2.76 0.97; O 2.91 -0.12 -0.65; O -1.91 2.11 -1.04; O 2.53 0.24 1.89; H 1.25 -0.64 -3.21"}, "cell 3": {"from_its_crystal_eV": -1.63, "charge_correction_in_that_eV": 0.59, "film's_bonds_changed": "none", "neighbours_Å": "O 2.91, O 2.95, H 2.98, O 3.04, O 3.06, O 3.13", "guest's_Bader_charge_e": 0.92, "cell's_moment_μB": 0, "atoms_within_3.6_Å_of_the_guest_xyz": "O -0.61 2.47 -1.42; O -1.36 -1.08 2.38; H 2.17 0.87 -1.85; O 1.82 1.95 1.48; O 0.92 -0.02 2.93; O -1.98 2.30 0.77; H -2.91 -1.50 -0.40; H -2.35 -0.08 -2.45; Si -0.64 -0.02 3.39; H -3.45 -0.03 0.45; C 1.84 1.62 -2.58"}}}}, "doubts": ["Some of these results are doubtful; see the notes after them."], "notes_on_the_results": {"doubts": ["At charge 0 in cell 1, in r²SCAN, r²SCAN+rVV10, PBEsol, HSE06 and DD-PBE0, an electron lies in the film, away from the guest.", "At charge 0 in cell 1, the program questions the state or energy in HSE06 (gap_may_close).", "At charge 0 in cell 2, in r²SCAN+rVV10, an electron lies in the film, away from the guest."]}, "run_times": ["the guest's starting places, by geometry alone, 3 runs: 26 to 29 s each on 4 vCPUs (Intel Xeon).", "relaxations with a learned potential, and not DFT, 12 runs (145 atoms): 5 to 44 s each on one shared H100.", "relaxations at each charge, in r²SCAN at the searches' cutoff, in our DFT code, 3 runs (145 atoms): 1,100 to 3,096 s each on 8 vCPUs (AMD EPYC, Intel Xeon).", "single points in r²SCAN, then r²SCAN+rVV10, then PBEsol, with the search for lower states, in our DFT code, 9 runs (144 to 145 atoms): 53 to 623 s each on 8 vCPUs (AMD EPYC, Intel Xeon).", "single points in HSE06, then DD-PBE0, with the search for lower states, in our DFT code, 3 runs (144 atoms): 16 to 21 s each on one H200.", "single points in HSE06, then DD-PBE0, with the search for lower states, in our DFT code, 6 runs (145 atoms): 16 to 30 s each on one H100.", "relaxations of the film with the guest taken out, in r²SCAN at the searches' cutoff, in our DFT code, 3 runs (144 atoms): 132 to 173 s each on 4 vCPUs (AMD EPYC, AMD EPYC 9755).", "single points in r²SCAN, with the search for lower states, in our DFT code (144 atoms): 234 s on 8 vCPUs (Intel Xeon).", "relaxations at each charge, in r²SCAN at the searches' cutoff, in our DFT code (145 atoms): 103 s on 4 vCPUs (AMD EPYC 9755).", "the free atom in r²SCAN, in our DFT code (1 atoms): 24 s on 8 vCPUs (AMD EPYC).", "the free atom in r²SCAN+rVV10, in our DFT code (1 atoms): 31 s on 8 vCPUs (AMD EPYC).", "the free atom in PBEsol, in our DFT code (1 atoms): 10 s on 8 vCPUs (AMD EPYC).", "the free atom in HSE06, in our DFT code (1 atoms): 27 s on 8 vCPUs (AMD EPYC).", "the free atom in DD-PBE0, in our DFT code (1 atoms): 114 s on 8 vCPUs (Intel Xeon).", "the guest's own crystal, relaxed in r²SCAN, in our DFT code (1 atoms): 12 s on 8 vCPUs (AMD EPYC).", "the guest's own crystal, relaxed in r²SCAN+rVV10, in our DFT code (1 atoms): 15 s on 8 vCPUs (AMD EPYC).", "the guest's own crystal, relaxed in PBEsol, in our DFT code (1 atoms): 9 s on 8 vCPUs (AMD EPYC)."]}